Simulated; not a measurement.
{"formula": "Ca2InNbO6", "space_group": "P2_1/c", "property": "relaxed structure and ground state", "method": {"name": "RPBE", "program": "dft", "in_general": "The crystal is relaxed with density functional theory in a plane-wave PAW code, using RPBE, a GGA functional, with spin. DFT starts from a learned potential's guess (PET-MAD or PET-OMat) where that lies near the starting structure, and from the starting structure too where the guess goes far. A few collinear magnetic orders are tried wherever a moment survives, and the relaxation keeps the starting symmetry unless such an order lowers it. All this is at 0 K, for perfectly ordered crystals, without zero-point energy, spin–orbit coupling, a Hubbard U or long-range dispersion forces."}, "structure": {"cell": {"a": 5.615, "b": 5.816, "c": 9.842, "beta": 124.86}, "sites": [["Ca", "4e", 0.2604, -0.0526, 0.747], ["In", "2a", 0, 0, 0], ["Nb", "2d", 0.5, 0, 0.5], ["O", "4e", 0.1575, -0.0408, 0.2625], ["O", "4e", 0.2608, 0.189, 0.5507], ["O", "4e", 0.3747, 0.714, 0.5597]], "relaxed_in": "RPBE", "starting_structure": "a measured one from the Crystallography Open Database", "before_relaxation": {"space_group": "P2_1/c", "cell": {"a": 5.528, "b": 5.711, "c": 9.666, "beta": 124.89}, "sites": [["Ca", "4e", 0.25, 0, 0.75], ["In", "2a", 0, 0, 0], ["Nb", "2d", 0.5, 0, 0.5], ["O", "4e", 0.1573, 0, 0.2613], ["O", "4e", 0.2613, 0.1867, 0.552], ["O", "4e", 0.3653, 0.7093, 0.552]]}}, "values": {"volume_Å3_per_atom": 13.19, "density_g_per_cm3": 4.83, "formation_energy_eV_per_atom": -2.436, "band_gap_eV": 3.31, "least_direct_gap_eV": 3.47, "magnetic_order": "none"}, "measured": ["The calculation began from the structure of COD 1533610 (Journal of Solid State Chemistry 177 979 2004)."], "notes_on_the_results": {"notes": ["Relaxed Ca₂InNbO₆: space group P2_1/c, 20 atoms in the primitive cell, 13.19 Å³ per atom, 4.83 g/cm³", "Neighbours: Ca has 8 O at 2.36 to 2.92 Å [1 more O at 3.37 Å]. In has 6 O (2 at 2.20, 2 at 2.21 and 2 at 2.22 Å) [InO₆ octahedron, angles 87 to 93°]. Nb has 6 O (2 at 2.01 and 4 at 2.02 Å) [NbO₆ octahedron]. O1 has 1 Nb at 2.02 Å, 1 In at 2.21 Å and 2 Ca at 2.36 and 2.46 Å. O2 has 1 Nb at 2.01 Å, 1 In at 2.20 Å and 3 Ca (1 at 2.39, 1 at 2.71 and 1 at 2.82 Å). O3 has 1 Nb at 2.02 Å, 1 In at 2.22 Å and 3 Ca (1 at 2.40, 1 at 2.65 and 1 at 2.92 Å). The shortest Ca–In distance is 3.28 Å, Ca–Nb 3.31 Å and Ca–Ca 3.94 Å.", "DFT ends in this structure both from the starting structure and from a learned potential's guess.", "Formation energy: −2.436 eV per atom, from fcc Ca (space group Fm-3m), tetragonal In (space group I4/mmm), bcc Nb (space group Im-3m) and O₂ molecules.", "Magnetism: no moments survive from a start with parallel spins.", "Band gap (RPBE): 3.31 eV, indirect, from a point near k = (0.23, 0.3, −0.11) to Γ. The least direct gap is 3.47 eV, at Γ. Here k is in the reciprocal axes of the conventional cell."]}, "run_times": {"this_calculation": ["The learned potential PET-MAD, first guess at the structure, which DFT may not use (20 atoms): 15 s on 4 vCPUs (AMD EPYC).", "RPBE single point, 3 runs (20 atoms): from 22 s (150 k-points) to 44 s (36 k-points, spin-polarised) on 4 vCPUs (Intel Xeon), summing to 1.8 min.", "RPBE relaxation, 2 runs (20 atoms): 87 s (36 k-points, 6 steps) and 88 s (24 k-points, 7 steps) on 4 vCPUs (Intel Xeon).", "RPBE single point with band energies (20 atoms, 36 k-points, bands at 97 k-points): 13 s on 16 vCPUs (Intel Xeon).", "RPBE single point with band energies (20 atoms, 36 k-points, bands at 56 k-points): 23 s on 4 vCPUs (Intel Xeon).", "Together these used 25 vCPU-minutes."]}}